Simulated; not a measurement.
{"material": "amorphous Ta₄₄Si₃₇Hf₁₉ oxide", "nominal_atomic_percent": {"Hf": 5.9, "O": 68.94, "Si": 11.49, "Ta": 13.66}, "how_its_cells_were_made": "The learned potential PET-MAD-S 1.6 cooled 6 melts of about 102 atoms (starting temperature 4400 to 4500 K) at 97 to 99 K/ps, with its pressure corrected to DFT's, to 45% of their starting temperature, and then to 300 K in a few ps. VASP, in r²SCAN+rVV10 without spin, then relaxed each glass's atoms and volume at 0 K. Springs kept the hot anions from pairing. So fast a quench leaves more disorder than a real glass has, and the composition may really crystallise or unmix.", "cell": "Number 4 of 6. One cell's values scatter about the glass's.", "atoms_in_the_cell": {"Hf": 6, "O": 71, "Si": 12, "Ta": 14}, "structure": {"method": "A learned potential's quench, last relaxed in r²SCAN+rVV10 by our DFT code.", "cubic_cell_side_angstrom": 11.611, "positions_angstrom": {"Hf": [[0.12, 2.6, 5.98], [4.1, 1.42, 8.26], [10.83, 1.2, 2.44], [9.59, 4.97, 11.2], [4.08, 2.07, 4.57], [0.42, 9.76, 2.84]], "O": [[1.96, 10.92, 3.28], [1.64, 3.57, 11.25], [2.38, 0.7, 8.78], [6.68, 3.27, 11.45], [8.22, 5.74, 6.16], [0.77, 2.19, 1.74], [1.22, 10.06, 7.62], [10.93, 1.97, 4.24], [0.83, 7.63, 10.58], [7.47, 3.84, 7.85], [1.41, 9.31, 0.95], [3.44, 8.85, 6.47], [2.55, 0.09, 0.48], [6.91, 5.27, 3.38], [0.66, 6.07, 4.64], [3.96, 0.1, 4.75], [2.19, 6.75, 1.58], [5.11, 10.96, 11.18], [0.32, 0.91, 6.88], [6.75, 6.42, 8.18], [3.36, 3.24, 9.25], [5.87, 6.75, 0.31], [3.96, 2.17, 0.04], [3.98, 2.2, 6.52], [10.66, 4.36, 6.01], [9.49, 5.36, 3.48], [6.29, 1.11, 1.24], [10.5, 10.93, 3.52], [11.06, 5.86, 0.5], [3.26, 6.55, 4.97], [1.14, 3.54, 7.54], [11.0, 4.36, 9.69], [8.19, 9.17, 4.19], [8.23, 3.02, 3.23], [10.47, 7.48, 5.69], [0.19, 1.97, 9.53], [5.49, 7.53, 5.14], [10.24, 11.5, 8.76], [4.46, 10.84, 2.35], [3.44, 7.16, 10.94], [11.12, 8.09, 2.16], [9.18, 10.83, 6.45], [3.99, 4.53, 0.62], [9.21, 1.42, 1.3], [2.01, 4.42, 2.46], [7.49, 0.26, 10.61], [5.63, 2.19, 9.33], [4.61, 6.49, 2.73], [6.16, 8.62, 9.9], [0.87, 8.78, 4.52], [0.73, 10.8, 10.36], [3.55, 1.92, 2.49], [7.94, 1.07, 7.88], [9.23, 2.84, 10.53], [8.31, 2.53, 5.75], [9.88, 2.72, 7.87], [7.88, 0.53, 4.03], [7.88, 10.22, 8.63], [8.3, 6.27, 10.47], [5.36, 5.21, 9.9], [3.71, 9.06, 3.94], [1.98, 5.7, 9.27], [1.21, 7.54, 6.83], [8.56, 4.57, 1.21], [1.8, 3.3, 4.95], [0.03, 11.29, 1.31], [5.99, 2.3, 4.43], [5.79, 4.97, 6.1], [2.72, 8.26, 8.82], [5.18, 11.24, 8.42], [4.08, 4.29, 4.21]], "Si": [[1.22, 10.81, 0.27], [6.99, 5.24, 7.14], [0.47, 7.54, 5.41], [7.56, 2.09, 4.37], [8.86, 11.31, 7.98], [10.44, 2.82, 9.42], [2.23, 7.19, 9.89], [3.5, 10.64, 3.65], [8.25, 4.57, 2.77], [2.13, 8.75, 7.42], [3.94, 8.06, 5.16], [8.32, 2.55, 7.36]], "Ta": [[4.12, 6.34, 0.93], [6.29, 10.53, 9.68], [5.01, 3.46, 10.54], [2.22, 4.94, 4.2], [0.63, 0.02, 8.58], [9.83, 5.76, 5.28], [1.54, 3.87, 9.3], [6.53, 6.76, 10.09], [8.92, 10.68, 4.6], [4.44, 0.43, 0.94], [0.6, 7.34, 0.85], [7.72, 1.67, 0.17], [5.38, 5.77, 4.37], [2.39, 2.95, 1.25]]}}, "density": {"method": "The volume that VASP's r²SCAN+rVV10 gave after the learned potential's quench.", "known_error": "It was 4% from the measured density (root mean square) in 45 oxide glasses and dense films.", "g_per_cm3": 5.39}, "thermal_conductivity": {"method": "Calculated by the harmonic theory of Allen and Feldman, in r²SCAN+rVV10 without spin, by our plane-wave PAW DFT code. That relaxed the cell's atoms again at its volume, to 0.003 eV/Å, and found its force constants by perturbation theory, at 500 eV and Γ. They were interpolated to 4×4×4 wavevectors, with the long-ranged forces of the Born charges. A mode's diffusivity sums its couplings to the others by the heat flux, and we gave that sum's delta function a Gaussian's standard deviation of 1.1 meV, which is four spacings of the lower half of the modes. The modes have Bose–Einstein statistics, and the structure is frozen at every temperature. Anharmonicity, the long free paths of sound waves, any electrons' heat and a film's interfaces are left out.", "known_error": "It usually reads low, and it failed its check on films. For about 55 bulk oxide glasses at room temperature, it gave a median 0.8 of the measured value, and 0.65 to 1.1 for eight in ten. About a quarter of those were measured as diffusivities, which we multiplied by our own heat capacities. For 19 oxide and nitride films the median was 0.8 too, but that range was 0.5 to 1.6, and it predicted the changes between one laboratory's films no better than assuming none. In–Zn and In–Ga–Zn oxides read 0.45 to 0.75, and no oxide of Hf or Zr could be checked. Other temperatures are nearly unchecked, and the cold values can be much lower still, as Si₃N₄'s was at 100 K.", "at_300_k_w_per_m_k": 0.558, "along_x_y_and_z_at_300_k_w_per_m_k": [0.539, 0.512, 0.623], "by_temperature_w_per_m_k": {"100 K": 0.316, "150 K": 0.41, "200 K": 0.474, "250 K": 0.521, "300 K": 0.558, "400 K": 0.61, "500 K": 0.643, "600 K": 0.665}}, "dielectric_response": {"method": "Perturbation theory in r²SCAN+rVV10 by our DFT code, on a shifted 2×2×2 mesh, with the ions' part from the harmonic modes at Γ. One soft mode can dominate that part in a cell.", "known_error": "These weren't themselves checked against measurements. In 356 oxide cells both constants were a median 2% above those of a method in VASP, whose static constant erred by about 25% against measured oxides. That one was 1.6 to 1.8 times too high for five of nine films with much La or Zr, and only 0.4 to 0.6 of the four highest measured constants, those of Nb₂O₅, SrTa₂O₆, LaLuO₃ and a bismuth borate.", "electronic_dielectric_constant": 3.18, "static_dielectric_constant": 9.87, "mean_born_charges_e": {"Hf": 4.97, "O": -2.13, "Si": 3.66, "Ta": 5.51}}, "run_times": ["r²SCAN+rVV10 relaxation, perturbation theory with a field and Allen–Feldman sums in our DFT code (103 atoms): 715 s on 16 vCPUs (AMD EPYC)."]}